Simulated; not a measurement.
{"formula": "K2MnVF6", "space_group": "Fm-3m", "property": "effective masses", "method": {"name": "r²SCAN+U without spin–orbit coupling or phonons, as the bare bands' conductivity masses, averaged over each edge's carriers at 300 K", "program": "The DFT code and BoltzTraP2 26.3.1"}, "notes": ["The distance to the next band is the least at one k-point, among the states within 0.1 eV of the edge.", "A density-of-states mass is that of one band with both spins which would hold as many carriers.", "The moments are held in their order, which a real crystal may have lost at 300 K. Another order, even of nearly the same energy, can halve or double a heavy mass.", "These masses can depend strongly on the U, and with the same U two codes differed by a quarter in one of our tests. Real carriers in such a crystal may hop as small polarons, which are left out.", "The remaining notes are on the crystal's structure and ground state.", "In our tests on five chlorides and bromides, the gap in r²SCAN with a U was up to 1.5 eV too narrow. We have tested no fluoride, whose gap may be several eV too narrow.", "r²SCAN+U can choose the wrong magnetic order, or give one to a crystal that really has none."], "caution": "Some of these results are doubtful; see the notes after them.", "values": {"electron_mass_mₑ": 0.54, "electron_density_of_states_mass_mₑ": 0.34, "effective_density_of_conduction_states_at_300_K_per_cm3": 5e+18, "conduction_bottom_at": "Γ", "distance_to_the_next_conduction_band_of_its_spin_eV": 2.47, "distance_to_the_conduction_bottom_of_the_other_spin_eV": 0.14, "hole_mass_mₑ": 20, "hole_density_of_states_mass_mₑ": 27, "effective_density_of_valence_states_at_300_K_per_cm3": 3.6e+21, "valence_top_at": "X", "distance_to_the_next_valence_band_of_its_spin_eV": 0.0, "distance_to_the_valence_top_of_the_other_spin_eV": 2.08}, "structure": {"cell": {"a": 8.321}, "sites": [["K", "8c", 0.25, 0.25, 0.25], ["Mn", "4a", 0, 0, 0], ["V", "4b", 0.5, 0.5, 0.5], ["F", "24e", 0.2516, 0, 0]], "relaxed_in": "r²SCAN+U (U = 1.7 eV on Mn and 1 eV on V)", "starting_structure": "a calculated one from the Alexandria database"}, "ground_state": {"method": "r²SCAN+U", "program": "dft", "energy_above_hull_meV_per_atom": 3, "magnetic_order": "ferrimagnetic"}, "notes_on_the_results": {"notes": ["Two bands of one spin meet at the valence top, to within 5 meV."], "on_the_method": {"known_error": "We have no test on magnets or on bands as narrow as its holes', whose masses depend strongly on the functional and the U, and whose real carriers often hop as small polarons."}}, "run_times": {"this_property": ["r²SCAN+U single point with band energies, 3 runs (10 atoms, 432 k-points, spin-polarised): from 8 s (bands at 1 k-point) to 24 s (bands at 31 k-points) on 4 vCPUs, summing to 42 s.", "r²SCAN+U single point with band energies, 3 runs (10 atoms, 432 k-points, spin-polarised): from 17 s to 31 s (both of those: bands at 320 k-points) on 16 vCPUs (Intel Xeon), summing to 73 s.", "BoltzTraP2, band interpolation and Boltzmann transport (10 atoms, 5 bands, 113 irreducible k-points): 5 s on 4 vCPUs (AMD EPYC).", "Together these used 23 vCPU-minutes."]}}